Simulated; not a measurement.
{"material": "amorphous As₄₀Sb₂₀Te₂₈Se₁₂", "family": "chalcogenide glasses", "design": {"Ge": 0, "As": 40, "Sb": 20, "Si": 0, "Ga": 0, "chalcogens": {"Te": 70, "Se": 30}}, "nominal_atomic_percent": {"As": 40, "Sb": 20, "Te": 28.0, "Se": 12.0}, "method": "One small cell of this glass, which a learned potential quenched from the melt. r²SCAN-D3 in the DFT code relaxed the atoms without spin, in a cell whose volume the potential had set, and HSE06 was run on the result. A gap lies between a cell's highest filled and lowest empty levels at Γ. The gap without tail states leaves about four orbitals per hundred atoms out of each band. The formation energy is from the elements' crystals, with no correction. The quench is many orders of magnitude faster than any real melt's, and the glass has no hydrogen or pores, so a deposited film may be denser or lighter. This composition may crystallise or unmix when it is really melted. In tests r²SCAN-D3 lowered the potential's resting cells by 20 to 75 meV/atom, so the potential's structures are approximate. No glass with Sb and without Ge was compared with measurements. In such selenides this potential has given Sb four Se at 2.72 Å, where measured Ge–Ga–Sb–Se glasses have three at 2.58 Å, so this network may be its artefact.", "check_against_measurements": "None of these values has been checked against measurements.", "atoms_in_the_cell": {"As": 32, "Sb": 16, "Se": 10, "Te": 22}, "shows_crystalline_order": false, "formation_energy_ev_per_atom": 0.043, "r2scan_gap_ev": 0.723, "r2scan_gap_without_tail_states_ev": 1.181, "hse06_gap_ev": 0.993, "hse06_gap_without_tail_states_ev": 1.501, "relaxation": {"converged": true, "steps": 19, "energy_change_ev": -2.203, "largest_force_left_ev_per_angstrom": 0.038}, "structure_from_the_learned_potential": {"cubic_cell_side_angstrom": 13.524, "positions_angstrom": {"As": [[11.539, 1.191, 8.39], [2.323, 4.1, 7.106], [12.511, 2.895, 6.84], [12.743, 13.251, 5.136], [0.037, 1.217, 13.446], [0.33, 5.478, 4.709], [1.896, 0.085, 12.275], [12.367, 8.297, 2.466], [9.651, 1.025, 6.794], [11.272, 1.743, 5.03], [3.571, 1.652, 13.226], [8.98, 3.362, 7.264], [6.003, 10.36, 5.088], [8.341, 10.308, 2.762], [4.269, 0.2, 6.995], [8.226, 9.202, 4.999], [4.621, 6.332, 13.105], [0.312, 6.888, 1.059], [9.343, 11.103, 6.133], [7.341, 12.426, 5.478], [1.482, 1.532, 9.118], [1.53, 1.765, 3.252], [0.454, 13.438, 1.987], [3.846, 0.891, 3.402], [1.236, 1.939, 6.654], [11.648, 9.51, 8.667], [1.869, 5.982, 2.832], [2.207, 12.139, 0.76], [4.315, 13.344, 1.206], [3.338, 7.591, 6.076], [11.665, 6.36, 3.895], [10.388, 7.715, 9.816]], "Sb": [[9.98, 13.087, 1.136], [6.213, 2.84, 5.149], [8.129, 0.025, 10.901], [3.091, 8.314, 3.464], [2.607, 7.299, 11.558], [1.399, 3.356, 0.902], [9.648, 9.708, 12.543], [6.527, 5.725, 2.101], [0.626, 7.64, 6.308], [5.757, 8.76, 13.098], [12.417, 12.397, 11.135], [11.183, 5.882, 8.015], [6.345, 5.515, 11.224], [12.078, 4.451, 12.372], [5.32, 9.016, 8.808], [7.149, 2.255, 0.481]], "Se": [[12.377, 4.221, 1.449], [7.388, 7.981, 11.219], [1.722, 8.616, 0.203], [1.118, 4.49, 11.905], [5.906, 10.523, 2.684], [5.232, 3.425, 1.896], [3.348, 3.083, 9.076], [3.248, 9.658, 7.315], [12.609, 12.684, 7.458], [11.109, 7.729, 5.817]], "Te": [[8.516, 1.314, 2.893], [3.932, 9.912, 11.172], [5.501, 2.127, 11.386], [7.92, 5.005, 4.509], [0.386, 6.02, 8.733], [9.987, 3.611, 9.722], [10.158, 1.322, 12.396], [8.457, 4.771, 0.229], [10.999, 11.526, 4.124], [6.405, 12.396, 7.908], [3.193, 12.382, 4.96], [4.509, 6.29, 9.083], [3.846, 4.433, 4.956], [0.213, 10.081, 10.105], [9.989, 11.465, 9.818], [6.5, 3.01, 7.966], [0.668, 9.714, 3.822], [12.049, 10.982, 0.072], [8.926, 8.144, 1.441], [11.77, 7.28, 12.041], [7.664, 11.937, 13.22], [2.759, 12.786, 8.908]]}}, "structure_relaxed_by_dft": {"cubic_cell_side_angstrom": 13.524, "positions_angstrom": {"As": [[11.698, 0.816, 8.325], [2.347, 4.398, 7.251], [12.579, 2.744, 7.034], [12.831, 13.192, 4.954], [0.373, 1.343, 13.196], [0.319, 5.732, 4.75], [2.088, 13.28, 12.354], [12.266, 8.457, 2.518], [9.855, 0.856, 6.64], [11.526, 1.762, 5.02], [3.713, 1.459, 13.197], [9.068, 3.155, 7.313], [6.057, 9.927, 5.235], [8.197, 10.186, 2.718], [4.273, 0.318, 7.003], [8.352, 9.003, 4.888], [4.473, 6.118, 12.692], [0.208, 7.014, 1.124], [9.261, 10.967, 6.151], [7.155, 12.147, 5.489], [1.662, 1.835, 9.394], [1.383, 1.724, 3.308], [0.3, 0.064, 1.841], [3.718, 0.978, 3.502], [1.414, 2.117, 6.944], [11.437, 9.456, 8.624], [1.803, 6.172, 2.836], [2.125, 12.086, 1.04], [4.248, 13.281, 1.422], [3.288, 7.655, 6.058], [11.634, 6.404, 3.862], [10.18, 7.539, 9.683]], "Sb": [[9.523, 12.764, 1.394], [6.143, 3.038, 4.864], [8.366, 0.749, 10.846], [2.965, 8.49, 3.48], [2.31, 7.147, 11.469], [1.612, 3.345, 1.089], [9.549, 9.715, 12.452], [6.51, 5.872, 2.068], [0.639, 7.91, 6.325], [5.378, 8.618, 13.044], [12.396, 12.203, 11.162], [11.178, 5.857, 7.794], [6.452, 5.651, 10.915], [12.227, 4.384, 12.305], [5.369, 9.231, 8.783], [7.374, 2.278, 0.814]], "Se": [[12.507, 3.884, 1.37], [7.26, 8.212, 11.294], [1.74, 8.58, 0.093], [1.22, 4.659, 11.826], [5.785, 9.843, 2.814], [5.271, 3.514, 1.949], [3.422, 3.502, 9.237], [3.193, 9.712, 7.377], [13.003, 12.598, 7.272], [11.072, 7.68, 5.885]], "Te": [[8.323, 1.154, 3.245], [3.888, 10.068, 11.111], [5.791, 2.027, 11.515], [7.659, 5.438, 4.621], [0.312, 6.253, 8.649], [9.676, 3.19, 9.857], [10.159, 1.343, 12.913], [8.56, 4.834, 0.434], [10.881, 11.576, 4.186], [6.334, 12.503, 7.942], [3.364, 12.324, 4.987], [5.381, 6.359, 8.39], [3.626, 4.359, 4.877], [0.098, 9.911, 9.987], [10.035, 11.444, 9.697], [6.527, 2.869, 7.752], [0.545, 9.931, 3.758], [11.902, 11.013, 0.14], [8.986, 8.142, 1.292], [11.661, 7.221, 11.852], [7.528, 11.815, 13.01], [2.999, 13.113, 9.145]]}}, "run_times": ["a learned potential's quench at 0.5 K/ps in LAMMPS, 4 melts to a run, 4 runs (400 atoms): 6,208 to 6,410 s each on 4 vCPUs (AMD EPYC).", "a learned potential's quench of 6 small cells in LAMMPS (80 atoms): 289 s on 4 vCPUs (AMD EPYC).", "r²SCAN-D3 relaxation, 6 runs (79 to 81 atoms): 177 to 539 s each on 16 vCPUs (AMD EPYC, Intel Xeon).", "r²SCAN-D3 single point, 6 runs (79 to 81 atoms): 7 to 23 s each on 16 vCPUs (AMD EPYC, Intel Xeon).", "HSE06 single point, 6 runs (79 to 81 atoms): 42 to 73 s each on 16 vCPUs (AMD EPYC, Intel Xeon)."]}